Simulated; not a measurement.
{"formula": "AgPdInO4", "space_group": "Imma", "property": "lattice thermal conductivity", "of": {"temperature_K": 300}, "method": {"name": "the phonons' Boltzmann equation with three-phonon, four-phonon and isotope scattering, and wave-like tunnelling between branches, on forces from r²SCAN", "program": "The DFT code, phono3py 4.13 and FourPhonon 1.3, with our own scripts for the force constants", "known_error": "In our test of r²SCAN near 300 K on 44 crystals that are bonded in three dimensions, it lay typically 13% above single crystals' measured values and 50% above polycrystals', and one in ten was off by a factor of 2."}, "notes": ["The crystal is taken as perfectly ordered, and any mixing of its elements on one kind of site, as in a solid solution, would usually lower the conductivity, and greatly if their masses differ widely.", "The conductivity is a mean over directions, for the perfect lattice as it is at 0 K, whether or not that survives to this temperature.", "The force constants were fitted to the forces in 100 randomly displaced supercells, with Born charges found by perturbation theory with r²SCAN.", "The strongest bonds set the cubic forces' share, which says little of a loosely held atom.", "The carriers' medians are weighted by the heat that each mode carries, and that of the free path needn't be the product of the other two. These medians follow whichever modes still carry the heat, so more scattering can raise them.", "Branches are counted from the lowest at each wavevector.", "The phonons' mesh has 630 wavevectors, and a listed mode's share of the heat is that of all its equivalent wavevectors together. The modes nearest Γ also stand for the longer waves that the mesh misses, so their shares, and those of the lowest frequencies, depend on the mesh.", "Tunnelling between branches is in the conductivity, and is left out of the shares of the heat and of the medians.", "Wavevectors q are in the reciprocal axes of the conventional cell.", "The remaining notes are on the crystal's structure and ground state.", "r²SCAN puts Cu's and Ag's filled d levels too high, so such a compound's gap is typically 0.8 to 1.5 eV too narrow, and can close."], "values": {"conductivity_W_per_m_K": 4.0, "conductivity_by_axis_W_per_m_K": {"a": 5.1, "b": 4.0, "c": 2.8}, "isotopically_pure_conductivity_W_per_m_K": 4.0, "conductivity_in_100_nm_grains_W_per_m_K": 3.1, "conductivity_by_axis_within_one_100_nm_grain_W_per_m_K": {"a": 4.1, "b": 3.1, "c": 2.2}, "frequency_below_which_heat_is_carried_in_100_nm_grains_cm-1": {"50%": 110, "90%": 312}, "percent_of_heat_by_the_lowest_three_branches_in_100_nm_grains": 43, "lattice_thermal_diffusivity_mm2_per_s": 1.6, "isochoric_heat_capacity_MJ_per_m3_K": 2.49, "heat_carriers": {"median_free_path_nm": 9.3, "median_speed_km_per_s": 2.0, "median_lifetime_ps": 5.7, "percent_of_heat_capacity_that_carries_half_the_heat": 3.2}, "frequency_below_which_heat_is_carried_cm-1": {"50%": 57, "90%": 293}, "percent_of_heat_by_frequency_cm-1": {"0 to 50": 43, "50 to 100": 15, "100 to 150": 17, "150 to 200": 6, "200 to 250": 5, "250 to 300": 5, "300 to 350": 2, "350 to 400": 2, "over 400": 5}, "percent_of_heat_by_branch": {"1": 18, "2": 21, "3": 16, "4": 2, "5": 0, "6": 0, "7 to 42": 43}, "modes_that_carry_the_most_heat": [{"branch": 3, "at": "q = (0, 1/7, 0)", "equivalent_wavevectors": 2, "frequency_cm-1": 40, "speed_km_per_s": 5.2, "lifetime_ps": 29, "percent_of_heat": 3.0}, {"branch": 2, "at": "q = (1/9, 0, 0)", "equivalent_wavevectors": 2, "frequency_cm-1": 15, "speed_km_per_s": 2.4, "lifetime_ps": 170, "percent_of_heat": 2.8}, {"branch": 3, "at": "q = (1/9, 1/7, 0)", "equivalent_wavevectors": 4, "frequency_cm-1": 46, "speed_km_per_s": 4.8, "lifetime_ps": 18, "percent_of_heat": 2.5}, {"branch": 3, "at": "q = (1/9, 0, 0)", "equivalent_wavevectors": 2, "frequency_cm-1": 30, "speed_km_per_s": 4.7, "lifetime_ps": 34, "percent_of_heat": 2.1}, {"branch": 1, "at": "q = (0, 0, 1/5)", "equivalent_wavevectors": 2, "frequency_cm-1": 17, "speed_km_per_s": 2.2, "lifetime_ps": 100, "percent_of_heat": 1.9}, {"branch": 2, "at": "q = (1/9, 1/7, 0)", "equivalent_wavevectors": 4, "frequency_cm-1": 24, "speed_km_per_s": 2.4, "lifetime_ps": 48, "percent_of_heat": 1.7}, {"branch": 3, "at": "q = (0, 0, 1/5)", "equivalent_wavevectors": 2, "frequency_cm-1": 35, "speed_km_per_s": 4.6, "lifetime_ps": 21, "percent_of_heat": 1.7}, {"branch": 2, "at": "q = (1/9, 1/7, 1/5)", "equivalent_wavevectors": 8, "frequency_cm-1": 29, "speed_km_per_s": 2.3, "lifetime_ps": 24, "percent_of_heat": 1.4}], "heat_capacity_weighted_anharmonic_linewidth_percent_of_frequency": 1.8, "cubic_forces_at_classical_thermal_displacements_percent_of_harmonic": 16, "four_phonon_percent_of_heat_carrying_phonons_scattering": 8, "tunnelling_percent_of_conductivity": 7}, "structure": {"cell": {"a": 6.193, "b": 6.57, "c": 9.075}, "sites": [["Ag", "4e", 0, 0.25, 0.6389], ["Pd", "4c", 0.25, 0.25, 0.25], ["In", "4a", 0, 0, 0], ["O", "8h", 0, 0.0499, 0.242], ["O", "8i", 0.2257, 0.25, 0.027]], "relaxed_in": "r²SCAN", "starting_structure": "a calculated one from the Alexandria database"}, "ground_state": {"method": "r²SCAN", "program": "dft", "energy_above_hull_meV_per_atom": 74, "magnetic_order": "none"}, "notes_on_the_results": {"notes": ["The conductivity would be 8% higher without four-phonon scattering, and unchanged in the relaxation-time approximation.", "Our own correction for the longest sound waves, which phono3py's mesh samples poorly, gives 10% of the conductivity.", "The grains' walls are taken to scatter every phonon. The conductivity in grains includes 0.26 W/(m K) of tunnelling, which was calculated again with the walls' scattering added to the modes' widths. The values by axis within one grain include tunnelling.", "Tunnelling isn't calculated again for the mean values without four-phonon scattering and with one isotope of each element, but is held at 0.26 W/(m K).", "By the fitted force constants, the lowest optical mode at Γ is 83 cm⁻¹, moving the atoms mostly along a, with 99% of its kinetic energy on Ag; and the lowest mode of the waves that double the cell, at q = (0, 1/2, 1/2), is 39 cm⁻¹, moving the atoms mostly along a, with 44% of its kinetic energy on Ag, 24% on In, 20% on Pd and 12% on O. Under 40 cm⁻¹ the fit can be off by tens of cm⁻¹, and can hide a weak instability. A mode can be low because its atoms are heavy, so these shares needn't show which atom is held most loosely.", "A separate calculation of its harmonic spectrum, by frozen waves, found no imaginary mode at its own wavevectors."]}, "run_times": {"this_property": ["Drawing of randomly displaced supercells: 2 s on 4 vCPUs (Intel Xeon).", "r²SCAN single point, 104 runs: from 14 s (42 atoms, 32 k-points) to 88 s (70 atoms, 4×4×4 k-mesh) on 16 vCPUs, summing to 66 min.", "r²SCAN DFPT permittivity and Born charges with their ground state (14 atoms, 192 k-points, further k-points of its own for the field's response): 68 s on 16 vCPUs (Intel Xeon).", "phono3py and FourPhonon, phonon Boltzmann transport with three-phonon scattering and randomly sampled four-phonon processes, after a fit of force constants to given forces (14 atoms, 630 three-phonon q-points): 4.8 min on 16 vCPUs (Intel Xeon).", "Together these used 19 vCPU-hours."]}}